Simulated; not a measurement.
{"formula": "AsSeI", "space_group": "P2_1/c", "property": "lattice thermal conductivity", "of": {"temperature_K": 600}, "method": {"name": "the phonons' Boltzmann equation with three-phonon, four-phonon and isotope scattering, and wave-like tunnelling between branches, on forces from r²SCAN+rVV10", "program": "The DFT code, phono3py 4.13 and FourPhonon 1.3, with our own scripts for the force constants", "known_error": "In our test of r²SCAN+rVV10 near 300 K on 14 crystals of layers or chains, and none of molecules, it was typically a factor of 1.4 from the measured value, and mostly too high."}, "notes": ["The conductivity is a mean over directions, for the perfect lattice as it is at 0 K, whether or not that survives to this temperature.", "The force constants were fitted to the forces in 118 randomly displaced supercells, with Born charges found by perturbation theory with r²SCAN.", "The strongest bonds set the cubic forces' share, which says little of a loosely held atom.", "The carriers' medians are weighted by the heat that each mode carries, and that of the free path needn't be the product of the other two. These medians follow whichever modes still carry the heat, so more scattering can raise them.", "Branches are counted from the lowest at each wavevector.", "The phonons' mesh has 765 wavevectors, and a listed mode's share of the heat is that of all its equivalent wavevectors together. The modes nearest Γ also stand for the longer waves that the mesh misses, so their shares, and those of the lowest frequencies, depend on the mesh. The four-phonon rates are sampled at random, so the lifetime and share of a mode that is scattered mostly that way can be far off.", "Tunnelling between branches is in the conductivity, and is left out of the shares of the heat and of the medians.", "Wavevectors q are in the reciprocal axes of the conventional cell.", "The values leave out spin–orbit coupling.", "The remaining notes are on the crystal's structure and ground state.", "The gap in r²SCAN+rVV10 is typically 20 to 30% too narrow, by our tests."], "caution": "Some of these results are doubtful; see the notes after them.", "values": {"conductivity_W_per_m_K": 0.56, "conductivity_by_axis_W_per_m_K": {"a": null, "b": 0.93, "c": null}, "principal_conductivities_W_per_m_K": [null, null, 0.93], "isotopically_pure_conductivity_W_per_m_K": 0.57, "conductivity_in_100_nm_grains_W_per_m_K": 0.51, "frequency_below_which_heat_is_carried_in_100_nm_grains_cm-1": {"50%": 32, "90%": 73}, "percent_of_heat_by_the_lowest_three_branches_in_100_nm_grains": 60, "lattice_thermal_diffusivity_mm2_per_s": 0.41, "isochoric_heat_capacity_MJ_per_m3_K": 1.37, "heat_carriers": {"median_free_path_nm": 5.4, "median_speed_km_per_s": 1.3, "median_lifetime_ps": 4.0, "percent_of_heat_capacity_that_carries_half_the_heat": 2.4}, "frequency_below_which_heat_is_carried_cm-1": {"50%": 30, "90%": 69}, "percent_of_heat_by_frequency_cm-1": {"0 to 20": 32, "20 to 40": 36, "40 to 60": 18, "60 to 80": 6, "80 to 100": 0, "100 to 120": 1, "120 to 140": 1, "over 140": 5}, "percent_of_heat_by_branch": {"1": 20, "2": 23, "3": 20, "4": 8, "5": 7, "6": 5, "7 to 36": 16}, "modes_that_carry_the_most_heat": [{"branch": 3, "at": "q = (1/9, 0, 0)", "equivalent_wavevectors": 2, "frequency_cm-1": 14, "speed_km_per_s": 2.7, "lifetime_ps": 22, "percent_of_heat": 2.1}, {"branch": 3, "at": "q = (0, 0, 1/5)", "equivalent_wavevectors": 2, "frequency_cm-1": 18, "speed_km_per_s": 2.6, "lifetime_ps": 16, "percent_of_heat": 1.4}, {"branch": 3, "at": "q = (1/9, 1/17, 0)", "equivalent_wavevectors": 4, "frequency_cm-1": 17, "speed_km_per_s": 2.4, "lifetime_ps": 11, "percent_of_heat": 1.4}, {"branch": 3, "at": "q = (1/9, 1/17, −1/5)", "equivalent_wavevectors": 4, "frequency_cm-1": 16, "speed_km_per_s": 2.4, "lifetime_ps": 11, "percent_of_heat": 1.3}, {"branch": 3, "at": "q = (1/9, 0, −1/5)", "equivalent_wavevectors": 2, "frequency_cm-1": 11, "speed_km_per_s": 2.0, "lifetime_ps": 25, "percent_of_heat": 1.2}, {"branch": 3, "at": "q = (0, 1/17, 0)", "equivalent_wavevectors": 2, "frequency_cm-1": 12, "speed_km_per_s": 2.5, "lifetime_ps": 15, "percent_of_heat": 1.1}, {"branch": 2, "at": "q = (1/9, 1/17, 0)", "equivalent_wavevectors": 4, "frequency_cm-1": 13, "speed_km_per_s": 1.7, "lifetime_ps": 16, "percent_of_heat": 1.0}, {"branch": 2, "at": "q = (1/9, 0, −1/5)", "equivalent_wavevectors": 2, "frequency_cm-1": 8, "speed_km_per_s": 1.6, "lifetime_ps": 29, "percent_of_heat": 1.0}], "heat_capacity_weighted_anharmonic_linewidth_percent_of_frequency": 4.7, "that_linewidth_without_four_phonon_scattering_percent": 3.0, "cubic_forces_at_classical_thermal_displacements_percent_of_harmonic": 25, "four_phonon_percent_of_heat_carrying_phonons_scattering": 17, "tunnelling_percent_of_conductivity": 17}, "structure": {"cell": {"a": 8.898, "b": 4.096, "c": 12.991, "beta": 130.44}, "sites": [["As", "4e", 0.2206, 0.1267, 0.3615], ["Se", "4e", 0.0882, 0.5453, 0.1852], ["I", "4e", 0.3588, -0.003, 0.0809]], "relaxed_in": "r²SCAN+rVV10", "starting_structure": "a measured one from the Crystallography Open Database"}, "ground_state": {"method": "r²SCAN+rVV10", "program": "dft", "energy_above_hull_meV_per_atom": 0, "magnetic_order": "none"}, "notes_on_the_results": {"notes": ["The direction of the lowest principal value lies 24° from a.", "The lowest value by direction isn't settled, since much of it is tunnelling between modes, which this method overestimates across weakly bound layers or chains. So only the highest counts as a value. The middle principal value, 0.52, may be too high, since 23% of it is tunnelling between modes, which this method overestimates across weakly bound chains or molecules.", "The conductivity would be 22% higher without four-phonon scattering, and 4% lower in the relaxation-time approximation.", "Our own correction for the longest sound waves, which phono3py's mesh samples poorly, gives 7% of the conductivity.", "The grains' walls are taken to scatter every phonon. The conductivity in grains includes 0.10 W/(m K) of tunnelling, which was calculated again with the walls' scattering added to the modes' widths.", "Tunnelling isn't calculated again for the mean values without four-phonon scattering and with one isotope of each element, but is held at 0.10 W/(m K).", "By the fitted force constants, the lowest optical mode at Γ is 25 cm⁻¹, moving the atoms mostly along b, with 44% of its kinetic energy on I, 28% on As and 28% on Se; and the lowest mode of the waves that double the cell, at q = (1/2, 0, 1/2), is 17 cm⁻¹, with 44% of its kinetic energy on I, 28% on Se and 28% on As. Under 40 cm⁻¹ the fit can be off by tens of cm⁻¹, and can hide a weak instability. A mode can be low because its atoms are heavy, so these shares needn't show which atom is held most loosely.", "At 600 K its phonons are strongly damped. Heat then also shifts their frequencies, which is left out, and can change the value by a third or more.", "A separate calculation of its harmonic spectrum, by frozen waves, found no imaginary mode at its own wavevectors."]}, "run_times": {"this_property": ["Drawing of randomly displaced supercells: 1 s on 4 vCPUs (AMD EPYC).", "r²SCAN+rVV10 single point, 122 runs: from 10 s (48 atoms, 4 k-points) to 91 s (60 atoms, 18 k-points) on 16 vCPUs, summing to 44 min.", "r²SCAN DFPT permittivity and Born charges with their ground state (12 atoms, 48 k-points, further k-points of its own for the field's response): 29 s on 16 vCPUs (AMD EPYC).", "phono3py and FourPhonon, phonon Boltzmann transport with three-phonon scattering and randomly sampled four-phonon processes, after a fit of force constants to given forces (12 atoms, 765 three-phonon q-points): 4.8 min on 16 vCPUs (AMD EPYC).", "Together these used 13 vCPU-hours."]}}